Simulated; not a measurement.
{"formula": "HfMn2Si2", "space_group": "I4/mmm", "property": "electric field gradients and quadrupole couplings", "method": {"name": "r²SCAN", "program": "dft", "known_error": "In our tests on 74 crystals, none a known magnet or with a U, 83 quadrupole couplings lay typically 10% from the measured ones, but small ones can be far off, and in four salts with nearly degenerate d orbitals Fe's Mössbauer splittings were mostly 1.6 to 3 times too large."}, "notes": ["The gradients are for atoms at rest. Vzz is the tensor's principal value of largest size. A coupling is the size of eQVzz/h, for the isotope's tabulated quadrupole moment Q (Stone, IAEA, INDC(NDS)-0833, 2021).", "Spin–orbit coupling is left out, which can move the gradients at and beside Hf. In our tests it moved some heavy elements' by next to nothing, and Bi's in Bi₂Se₃ by over half.", "The gradients are those of the magnetic state, whose order, uneven filling of the orbitals or slight distortion can give a site a gradient or an asymmetry that the structure's symmetry forbids. Where it makes a site's atoms differ, the largest is given. An NQR line leaves out the hyperfine field of that order, which would split it.", "The remaining notes are on the crystal's structure and ground state.", "r²SCAN can give a metal moments that are too large, or that the real one lacks, and can choose the wrong order."], "caution": "Some of these results are doubtful; see the notes after them.", "structure": {"cell": {"a": 3.701, "c": 10.368}, "sites": [["Hf", "2a", 0, 0, 0], ["Mn", "4d", 0, 0.5, 0.25], ["Si", "4e", 0, 0, 0.3888]], "relaxed_in": "r²SCAN", "starting_structure": "a calculated one from the Open Quantum Materials Database"}, "values": {"sites": {"Hf": {"Vzz_1e21_V_per_m2": -8.37, "asymmetry": 0.0, "isotope": "177Hf", "quadrupole_coupling_size_MHz": 682, "highest_NQR_line_MHz": 146}, "Mn": {"Vzz_1e21_V_per_m2": 3.24, "asymmetry": 0.0, "Vzz_axis": "along c", "isotope": "55Mn", "quadrupole_coupling_size_MHz": 25.9, "highest_NQR_line_MHz": 7.76}, "Si": {"Vzz_1e21_V_per_m2": 0.39, "asymmetry": 0.0}}}, "ground_state": {"method": "r²SCAN", "program": "dft", "energy_above_hull_meV_per_atom": 18, "magnetic_order": "ferromagnetic"}, "notes_on_the_results": {"notes": ["By Löwdin's projections, Mn's d orbitals hold 5.94 electrons, and dxy + dx²−y² − (dxz + dyz)/2 − dz² is +0.05, with z along the axis of Vzz. These counts move charge from anions to cations, so they compare only between sites with like neighbours, and to about 0.03 electron. A positive imbalance makes Vzz more positive, but uneven p orbitals, which aren't counted, often outweigh it.", "At Hf and Si, a coarser mesh of k-points may change the gradient by up to a quarter, or by 0.04 × 10²¹ V/m² where it is small."]}, "run_times": {"this_property": ["r²SCAN single point with electric field gradients (5 atoms, 6,561 k-points, spin-polarised): 36 s on 16 vCPUs (AMD EPYC).", "r²SCAN single point with electric field gradients (5 atoms, 2,700 k-points, spin-polarised): 48 s on 4 vCPUs (AMD EPYC).", "r²SCAN single point (5 atoms, 1,568 k-points, spin-polarised): 38 s on 4 vCPUs (AMD EPYC).", "Together these used 15 vCPU-minutes."]}}